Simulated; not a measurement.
{"formula": "Ag4Au", "space_group": "C2/m", "property": "electric field gradients and quadrupole couplings", "method": {"name": "r²SCAN", "program": "dft", "known_error": "These runs use's own PAW data, which differ from the ground state's."}, "notes": ["The gradients are for atoms at rest. Vzz is the tensor's principal value of largest size. A coupling is the size of eQVzz/h, for the isotope's tabulated quadrupole moment Q (Stone, IAEA, INDC(NDS)-0833, 2021). A site's number counts its element's sites in the structure's order.", "Spin–orbit coupling is left out, which can move the gradients at and beside Au. In our tests it moved some heavy elements' by next to nothing, and Bi's in Bi₂Se₃ by over half.", "The remaining notes are on the crystal's structure and ground state.", "Another structure of this formula, one from Alexandria in space group I4/m, lies 5 meV per atom below the crystal."], "caution": "Some of these results are doubtful; see the notes after them.", "values": {"sites": {"Ag1": {"Vzz_1e21_V_per_m2": -1.64, "asymmetry": 0.29}, "Ag2": {"Vzz_1e21_V_per_m2": -1.31, "asymmetry": 0.36}, "Au": {"Vzz_1e21_V_per_m2": -5.53, "asymmetry": 0.09, "Vzz_axis": "along b (towards a neighbouring Au)", "isotope": "197Au", "quadrupole_coupling_size_MHz": 73.2, "highest_NQR_line_MHz": 36.6}}}, "structure": {"cell": {"a": 9.638, "b": 2.906, "c": 7.099, "beta": 119.4}, "sites": [["Ag", "4i", 0.2006, 0, 0.7984], ["Ag", "4i", 0.4011, 0, 0.6008], ["Au", "2a", 0, 0, 0]], "relaxed_in": "r²SCAN", "starting_structure": "a calculated one from the Alexandria database"}, "ground_state": {"method": "r²SCAN", "program": "dft", "energy_above_hull_meV_per_atom": 8, "magnetic_order": "none"}, "notes_on_the_results": {"notes": ["At Au, a coarser mesh of k-points changes the gradient by 6%.", "By Löwdin's projections in the DFT code, Au's d orbitals hold 9.80 electrons, and dxy + dx²−y² − (dxz + dyz)/2 − dz² is +0.01, with z along the axis of Vzz. These counts move charge from anions to cations, so they compare only between sites with like neighbours, and to about 0.03 electron. A positive imbalance makes Vzz more positive, but uneven p orbitals, which aren't counted, often outweigh it.", "The gradient at Au is less sure than the known error says. Those of linear gold(I) were 11 to 38% too small, and those of square-planar gold(III) up to 1.9 mm/s off, most of all where the measured one is near zero.", "At Ag1 and Ag2, a coarser mesh of k-points may change the gradient by up to a quarter, or by 0.04 × 10²¹ V/m² where it is small."]}, "run_times": {"this_property": ["r²SCAN single point with electric field gradients (5 atoms, 4,800 k-points): 34 s on 16 vCPUs (Intel Xeon).", "r²SCAN single point with electric field gradients on a coarser k-mesh as a check (5 atoms, 2,304 k-points): 68 s on 4 vCPUs (Intel Xeon).", "r²SCAN single point (5 atoms, 1,080 k-points): 37 s on 4 vCPUs (AMD EPYC).", "Together these used 16 vCPU-minutes."]}}